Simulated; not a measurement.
{"formula": "Ba2Ti7O16", "space_group": "R-3", "property": "vacancy", "of": {"defect": "Ba vacancy", "charge": 0}, "method": {"name": "r²SCAN supercell, relaxed in a fixed cell", "program": "dft", "known_error": "In 25 pure metals the vacancy's energy was 0.3 eV from the measured one on average and up to 1.1 eV off, and five vacancies other than O's in compounds with a gap were 0.2 to 1.1 eV too low; no alloy or metallic compound was checked, and of magnetic compounds only two oxides, whose O vacancies were 0.3 and 0.9 eV too high."}, "notes": ["Only the neutral defect was calculated, though in a crystal with a gap a charged one may cost less.", "The remaining notes are on the crystal's structure and ground state.", "The gap in r²SCAN is typically 20 to 30% too narrow, by our tests."], "values": {"formation_energy_with_its_atom_put_in_its_element_eV": null, "element_as": null, "change_of_net_moment_muB": null}, "structure": {"cell": {"a": 6.168, "c": 25.366}, "sites": [["Ba", "6c", 0, 0, 0.3337], ["Ti", "3a", 0, 0, 0], ["Ti", "18f", 0.0021, 0.3681, 0.8818], ["O", "6c", 0, 0, 0.2301], ["O", "6c", 0, 0, 0.436], ["O", "18f", 0.0057, 0.2589, 0.9526], ["O", "18f", 0.0161, 0.2803, 0.138]], "relaxed_in": "r²SCAN", "starting_structure": "a guess, made by putting other elements into a known structure and scaling its cell"}, "ground_state": {"method": "r²SCAN", "program": "dft", "energy_above_hull_meV_per_atom": 146, "magnetic_order": "none"}, "notes_on_the_results": {"notes": ["Its energy isn't settled. The crystal itself has a lower form, into which the defect lets it relax. With the atom put back, the supercell of 100 atoms relaxes to 2 meV per atom under the crystal, or 0.21 eV in all. There Ti has moved furthest, by 0.37 Å, and to within 0.1 Å the space group is P-1. In a supercell of 100 atoms that repeats every 11.1 Å, the calculation gave 5.76 eV for the vacancy, against bcc Ba (space group Im-3m). The vacancy is set against the supercell relaxed without it, which lies 0.21 eV under the undistorted crystal. A lone vacancy's energy in this crystal may be very different, so nothing here counts as a value. A learned potential (PET-OMat) gave DFT its first guess. Four further starting structures for DFT had a new bond between two of the vacancy's anions. Those gave no clearly lower form."]}, "run_times": {"this_property": ["The learned potential PET-OMat, relaxations of a supercell with a vacancy (99 atoms, 1 defect position): 93 s on 16 vCPUs (AMD EPYC).", "r²SCAN relaxation in a fixed cell, 10 runs (9 k-points): from 76 s (99 atoms, 11 steps) to 4.5 min (99 atoms, 16 steps) on 16 vCPUs (Intel Xeon), summing to 26 min.", "r²SCAN single point, 17 runs: from 48 s (99 atoms, 9 k-points, spin-polarised) to 2.9 min (99 atoms, 3×3×3 k-mesh) on 16 vCPUs, summing to 26 min.", "r²SCAN single point, 2 runs (25 atoms): 14 s (36 k-points) and 27 s (108 k-points) on 4 vCPUs (Intel Xeon).", "Together these used 14 vCPU-hours.", "Its runs, timed or not, include those on the perfect crystal, but not any shared ones behind its element's energy."]}}